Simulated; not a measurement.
{"material": "amorphous SiO₂/largely crystalline HfO₂ with an oxide layer of 75% La and 25% Al", "family": "dipole layers between amorphous silica and largely crystalline hafnia", "design": {"dopant": "La", "codopant": "Al", "share": 25}, "added_cations_1e14_per_cm2": {"Al": 1.81, "La": 5.44}, "method": "Learned potentials made this structure. NEP89 quenched the two films, and PET-MAD relaxed them, and then, with every mass set to 25 u, melted the middle of the stack at 5000 K, held it at 3200 K for 4.5 ps, cooled it to 1400 K in 9 ps and then to 100 K, and relaxed it. r²SCAN at 500 eV (PAW, Γ point, dipole correction) then relaxed it for up to 12 steps, towards 0.12 eV/Å. Atoms tagged 0 stayed where the potentials put them, and those tagged 2 moved as one body. The undoped stacks' and crystalline oxides' values were calculated beforehand in the DFT code, with the same PAW files. A threshold shift is the vacuum step of a blank, which is the same stack with a layer of HfO₂, less this stack's.", "check_against_measurements": "This method missed its check: for six elements, differences between mean shifts were 0.32 V off, where 0.25 was allowed and predicting no change gives 0.44. That supports a large change's direction, and not its size. The other quantities are unchecked. Measured with Al alone, in other stacks: +40 mV for each 10¹⁴/cm² (Suarez-Segovia et al., IEEE Electron Device Letters), and +0.12 V for 0.56 nm of its oxide (Zheng et al., IEEE Transactions on Electron Devices, 2022).", "limits": "There is no silicon channel, gate metal or fixed charge, and the layer was put at the interface by hand. The potentials have no explicit long-range electrostatics. PET-MAD's energies favour large dipoles more than r²SCAN's do, so it probably exaggerates differences between layers. The slab's free faces can set its gap. The melt's height is fixed by an assumed volume for each oxide, which the added thickness mostly repeats.", "note": "This is one small glass. Its step scatters from glass to glass by 0.6 to 1.2 V, depending on the layer, so only the mean of many is a prediction. A state's shares are as the DFT code divides it among the atoms, and another division would give other shares.", "zero_of_the_shifts": "The blank only adds HfO₂ to HfO₂, which should shift nothing, yet its vacuum step lies 0.26 ± 0.05 V from that of the stack with no layer, for an unknown cause. So the zero of these shifts is unsure by about that much, and those from the blank were mostly more negative than the measured ones.", "threshold_shift_of_all_cells_V": {"mean": -0.486, "standard_error": 0.073, "cells": 128, "mean_from_the_stack_with_no_layer": -0.221}, "r2SCAN": {"vacuum_step_hafnia_less_silica_eV": 0.578, "slab_gap_eV": 3.508, "highest_filled_state_shares": {"Si": 0.0, "O": 0.96, "Hf": 0.04, "La": 0.0, "Al": 0.0}, "lowest_empty_state_shares": {"Si": 0.27, "O": 0.68, "Hf": 0.03, "La": 0.02, "Al": 0.0}, "threshold_shift_V": -2.357, "largest_force_left_eV_per_angstrom": 0.066, "dopants": {"Al": {"effective_coordination_number": 4.32, "oxygen_bond_angstrom": 1.8, "share_of_its_oxygens_on_Si": 0.44, "share_of_its_oxygens_on_Hf": 0.67}, "La": {"effective_coordination_number": 5.37, "oxygen_bond_angstrom": 2.436, "share_of_its_oxygens_on_Si": 0.33, "share_of_its_oxygens_on_Hf": 0.78}}, "Si_O_Si_bridges": 40, "oxygens_on_one_Si": 15, "O_O_bonds": 0}, "structure_from_the_learned_potentials": {"cell_angstrom": [10.5, 10.5, 29.0], "elements": "Si O O Si O O O O O O O O O O Si O O O O Si O Si O Si O O O Si O O Si O Si Si O O O O O Si O O Si Si Si Si Si O O O O O O Si Si O O O Si Si Si Si O O O O O O Si Si O O O O O Hf O O Hf Hf O O O Hf Hf O Hf O Hf O O Hf O O O O O O O O O O Hf Hf O Hf O Hf Hf Hf O O Hf O O O O O O O O Hf O O O O O O Hf O O Hf O Hf Hf O Hf O Hf Hf Hf O O O O La O O O La La O O Al Al La O O La O O O O La", "tags": "01100000110010110111111101010010011001101110101111100110110000110000011012222112121222122211122222122121112111112111221112112121122211112221212211111111111111111111", "positions_angstrom": [[5.218, 5.362, 7.843], [2.554, 6.335, 10.206], [8.816, 4.615, 10.093], [4.324, 3.213, 5.954], [1.137, 1.319, 5.77], [6.629, 0.207, 5.972], [0.399, 10.289, 7.924], [4.559, 6.758, 7.284], [3.186, 3.751, 9.807], [0.105, 5.19, 12.147], [2.836, 3.386, 5.312], [2.194, 7.564, 6.5], [0.955, 8.689, 9.883], [7.838, 1.337, 8.09], [1.828, 3.074, 9.256], [10.416, 6.537, 9.737], [4.456, 1.588, 6.083], [8.638, 9.307, 9.227], [5.158, 1.834, 12.151], [9.47, 4.092, 15.465], [5.067, 5.511, 9.446], [4.704, 9.531, 9.137], [4.269, 10.145, 10.526], [6.471, 0.956, 12.199], [0.028, 6.51, 5.352], [9.703, 0.915, 9.969], [10.154, 7.907, 7.505], [1.189, 7.181, 10.572], [5.563, 3.87, 5.078], [4.366, 4.037, 7.377], [4.203, 5.255, 13.409], [4.326, 9.26, 6.131], [7.028, 4.199, 5.78], [9.228, 5.719, 8.937], [1.198, 7.538, 12.146], [3.38, 8.829, 8.496], [7.637, 2.713, 5.988], [4.426, 7.986, 12.127], [7.493, 1.391, 13.342], [1.472, 2.885, 6.049], [3.105, 10.245, 12.84], [7.174, 0.682, 10.682], [4.286, 9.566, 12.036], [0.607, 7.782, 6.182], [3.728, 5.187, 10.335], [0.201, 0.11, 6.303], [8.234, 0.57, 9.485], [2.619, 5.528, 13.64], [9.661, 2.444, 15.698], [7.991, 6.784, 8.78], [6.02, 8.555, 9.186], [1.792, 2.91, 7.64], [9.182, 0.542, 5.991], [7.458, 8.015, 9.637], [10.137, 4.186, 11.009], [9.522, 5.233, 7.401], [4.265, 4.879, 11.82], [1.636, 1.748, 10.222], [10.381, 8.952, 8.737], [7.81, 1.194, 6.488], [5.103, 0.162, 6.524], [3.623, 8.076, 7.071], [0.648, 4.058, 9.713], [10.133, 2.714, 11.708], [5.194, 0.178, 8.132], [0.514, 9.245, 5.467], [6.644, 5.122, 7.075], [0.252, 3.848, 5.575], [9.777, 5.136, 5.814], [0.282, 1.337, 11.106], [0.592, 7.462, 14.508], [8.309, 4.967, 5.092], [5.087, 4.77, 17.807], [5.413, 8.499, 22.097], [5.414, 5.78, 21.913], [1.916, 7.034, 23.494], [1.916, 5.781, 21.913], [3.492, 7.047, 19.157], [7.214, 8.51, 17.676], [5.411, 1.779, 23.486], [7.142, 9.659, 20.311], [3.661, 0.486, 23.851], [9.83, 1.929, 18.921], [7.162, 9.617, 22.383], [0.164, 4.372, 22.4], [1.91, 3.254, 22.104], [7.78, 1.718, 15.297], [7.16, 2.926, 23.92], [8.91, 1.779, 23.489], [8.913, 3.257, 22.108], [1.29, 8.486, 17.555], [8.849, 0.35, 19.709], [4.528, 1.899, 19.12], [7.162, 8.181, 23.917], [1.906, 0.53, 21.9], [8.917, 5.785, 21.919], [8.91, 0.532, 21.9], [1.915, 8.501, 22.096], [0.984, 5.506, 17.897], [0.161, 2.926, 23.922], [5.411, 0.528, 21.899], [8.115, 4.139, 14.608], [3.663, 4.369, 22.393], [1.766, 9.026, 19.483], [1.48, 2.94, 17.723], [5.253, 5.856, 19.619], [3.665, 8.182, 23.915], [1.903, 5.838, 19.765], [10.305, 3.764, 18.403], [1.245, 9.268, 13.621], [0.803, 7.378, 19.993], [9.073, 4.633, 16.986], [5.414, 7.033, 23.496], [2.244, 2.233, 14.986], [3.619, 9.781, 20.269], [7.098, 1.48, 19.327], [7.16, 0.484, 23.856], [3.666, 5.738, 23.868], [5.55, 9.655, 17.982], [2.581, 6.581, 16.148], [2.355, 9.628, 15.21], [3.664, 9.617, 22.379], [6.649, 4.338, 19.966], [5.868, 9.91, 12.591], [7.164, 5.738, 23.873], [6.64, 7.06, 18.877], [8.914, 8.504, 22.105], [0.224, 10.021, 20.27], [6.076, 3.014, 18.573], [5.414, 3.253, 22.101], [0.171, 5.738, 23.876], [1.91, 1.779, 23.487], [9.0, 7.738, 16.421], [5.461, 0.118, 19.714], [6.406, 7.805, 12.835], [8.789, 9.661, 18.212], [0.165, 9.619, 22.381], [0.158, 0.484, 23.856], [8.916, 7.036, 23.501], [0.521, 7.014, 16.541], [7.163, 4.371, 22.398], [7.741, 10.332, 15.825], [3.661, 2.927, 23.917], [0.168, 8.182, 23.915], [7.895, 8.211, 13.918], [2.707, 4.284, 16.153], [5.493, 6.221, 13.739], [10.21, 9.958, 14.705], [6.018, 7.606, 16.226], [0.98, 0.739, 16.419], [2.27, 1.934, 19.825], [2.157, 0.247, 18.321], [3.561, 4.539, 20.253], [8.783, 9.02, 15.165], [0.925, 6.05, 13.461], [3.082, 2.187, 12.974], [0.29, 4.94, 15.0], [4.491, 4.013, 14.418], [3.773, 8.396, 16.705], [0.467, 4.277, 20.198], [6.656, 2.719, 16.615], [0.652, 0.315, 12.247], [7.471, 7.693, 11.18], [6.535, 5.374, 15.896]]}, "structure_after_r2SCAN": {"cell_angstrom": [10.5, 10.5, 29.0], "elements": "Si O O Si O O O O O O O O O O Si O O O O Si O Si O Si O O O Si O O Si O Si Si O O O O O Si O O Si Si Si Si Si O O O O O O Si Si O O O Si Si Si Si O O O O O O Si Si O O O O O Hf O O Hf Hf O O O Hf Hf O Hf O Hf O O Hf O O O O O O O O O O Hf Hf O Hf O Hf Hf Hf O O Hf O O O O O O O O Hf O O O O O O Hf O O Hf O Hf Hf O Hf O Hf Hf Hf O O O O La O O O La La O O Al Al La O O La O O O O La", "tags": "01100000110010110111111101010010011001101110101111100110110000110000011012222112121222122211122222122121112111112111221112112121122211112221212211111111111111111111", "positions_angstrom": [[5.218, 5.362, 7.843], [2.561, 6.336, 10.154], [8.818, 4.636, 10.087], [4.324, 3.213, 5.954], [1.137, 1.319, 5.77], [6.629, 0.207, 5.972], [0.399, 10.289, 7.924], [4.559, 6.758, 7.284], [3.182, 3.762, 9.805], [0.173, 5.234, 12.071], [2.836, 3.386, 5.312], [2.194, 7.564, 6.5], [0.984, 8.694, 9.851], [7.838, 1.337, 8.09], [1.828, 3.08, 9.256], [10.415, 6.572, 9.7], [4.456, 1.588, 6.083], [8.649, 9.31, 9.222], [5.148, 1.916, 12.018], [9.446, 4.208, 15.312], [5.08, 5.507, 9.438], [4.705, 9.533, 9.138], [4.273, 10.181, 10.501], [6.442, 1.023, 12.134], [0.028, 6.51, 5.352], [9.689, 0.97, 9.928], [10.154, 7.907, 7.505], [1.204, 7.187, 10.547], [5.563, 3.87, 5.078], [4.366, 4.037, 7.377], [4.23, 5.325, 13.384], [4.326, 9.26, 6.131], [7.028, 4.199, 5.78], [9.223, 5.738, 8.935], [1.227, 7.566, 12.106], [3.38, 8.829, 8.496], [7.637, 2.713, 5.988], [4.4, 8.066, 12.128], [7.491, 1.507, 13.221], [1.472, 2.885, 6.049], [3.06, 10.351, 12.779], [7.151, 0.654, 10.642], [4.25, 9.643, 12.026], [0.607, 7.782, 6.182], [3.735, 5.198, 10.325], [0.201, 0.11, 6.303], [8.23, 0.571, 9.479], [2.648, 5.602, 13.591], [9.633, 2.575, 15.601], [7.982, 6.794, 8.77], [6.018, 8.552, 9.163], [1.792, 2.91, 7.64], [9.182, 0.542, 5.991], [7.455, 8.025, 9.633], [10.148, 4.205, 10.988], [9.522, 5.233, 7.401], [4.285, 4.91, 11.8], [1.63, 1.756, 10.208], [10.381, 8.952, 8.737], [7.81, 1.194, 6.488], [5.103, 0.162, 6.524], [3.623, 8.076, 7.071], [0.638, 4.066, 9.674], [10.158, 2.742, 11.695], [5.194, 0.178, 8.132], [0.514, 9.245, 5.467], [6.644, 5.122, 7.075], [0.252, 3.848, 5.575], [9.777, 5.136, 5.814], [0.266, 1.355, 11.078], [0.542, 7.53, 14.434], [8.309, 4.967, 5.092], [4.971, 4.861, 17.67], [5.276, 8.61, 21.965], [5.277, 5.891, 21.78], [1.78, 7.145, 23.362], [1.778, 5.892, 21.78], [3.402, 7.127, 19.058], [7.126, 8.622, 17.654], [5.274, 1.89, 23.354], [7.02, 9.742, 20.152], [3.524, 0.597, 23.718], [9.67, 2.065, 18.752], [7.025, 9.728, 22.25], [0.026, 4.483, 22.268], [1.774, 3.365, 21.972], [7.746, 1.889, 15.18], [7.023, 3.037, 23.788], [8.773, 1.89, 23.356], [8.776, 3.368, 21.975], [1.214, 8.614, 17.447], [8.729, 0.484, 19.586], [4.406, 1.991, 18.935], [7.025, 8.292, 23.784], [1.77, 0.642, 21.767], [8.78, 5.896, 21.786], [8.773, 0.643, 21.767], [1.778, 8.612, 21.964], [0.908, 5.602, 17.782], [0.024, 3.037, 23.789], [5.274, 0.639, 21.766], [8.089, 4.242, 14.455], [3.526, 4.48, 22.26], [1.632, 9.169, 19.388], [1.388, 3.057, 17.628], [5.125, 5.94, 19.516], [3.528, 8.294, 23.783], [1.782, 5.961, 19.655], [10.197, 3.886, 18.263], [1.205, 9.32, 13.596], [0.673, 7.493, 19.84], [9.021, 4.821, 16.804], [5.277, 7.144, 23.363], [2.251, 2.346, 14.934], [3.514, 9.87, 20.138], [6.965, 1.596, 19.261], [7.023, 0.595, 23.723], [3.529, 5.848, 23.735], [5.456, 9.758, 17.875], [2.5, 6.685, 16.063], [2.337, 9.713, 15.14], [3.527, 9.728, 22.246], [6.519, 4.426, 19.85], [5.825, 10.002, 12.592], [7.027, 5.849, 23.74], [6.544, 7.088, 18.748], [8.777, 8.615, 21.972], [0.072, 10.134, 20.152], [5.97, 3.104, 18.457], [5.276, 3.364, 21.969], [0.034, 5.849, 23.744], [1.773, 1.89, 23.355], [8.926, 7.852, 16.358], [5.333, 0.234, 19.602], [6.398, 7.902, 12.827], [8.69, 9.815, 18.074], [0.028, 9.73, 22.248], [0.021, 0.595, 23.724], [8.779, 7.147, 23.369], [0.444, 7.124, 16.474], [7.026, 4.482, 22.266], [7.7, 10.525, 15.704], [3.524, 3.038, 23.784], [0.031, 8.293, 23.782], [7.887, 8.354, 13.865], [2.72, 4.401, 16.145], [5.51, 6.298, 13.704], [10.194, 10.035, 14.681], [5.999, 7.754, 16.124], [0.952, 0.874, 16.339], [2.177, 2.12, 19.732], [2.013, 0.386, 18.269], [3.427, 4.612, 20.115], [8.727, 9.173, 15.142], [0.948, 6.113, 13.421], [3.109, 2.302, 12.962], [0.289, 5.006, 14.862], [4.508, 4.085, 14.388], [3.709, 8.482, 16.655], [0.352, 4.375, 20.06], [6.647, 2.865, 16.528], [0.566, 0.284, 12.18], [7.475, 7.734, 11.176], [6.58, 5.515, 15.899]]}, "run_times": ["melt and quench of 2 cells with the learned potential PET-MAD, 64 runs (164 atoms): 2,437 to 4,564 s each on 4 vCPUs (AMD EPYC, Intel Xeon).", "r²SCAN relaxation, 128 runs (164 atoms): 139 to 1,220 s each on 16 vCPUs (AMD EPYC, Intel Xeon).", "HSE06 single point, 4 runs (164 atoms): 522 to 1,167 s each on 16 vCPUs (AMD EPYC, Intel Xeon)."]}